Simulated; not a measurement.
{"formula": "Na5TaO5", "space_group": "C2/c", "property": "lattice thermal conductivity", "of": {"temperature_K": 600}, "method": {"name": "the phonons' Boltzmann equation with three-phonon, four-phonon and isotope scattering, and wave-like tunnelling between branches, on forces from r²SCAN", "program": "Our DFT code, phono3py 4.13 and FourPhonon 1.3, with our own scripts for the force constants", "known_error": "In our test of r²SCAN near 300 K on 7 crystals with such strongly damped phonons, it was typically a factor of 1.4 from the measured value, and mostly too low."}, "notes": ["The crystal is taken as perfectly ordered, and any mixing of its elements on one kind of site, as in a solid solution, would usually lower the conductivity, and greatly if their masses differ widely.", "The conductivity is a mean over directions, for the perfect lattice as it is at 0 K, whether or not that survives to this temperature.", "The force constants were fitted to the forces in 70 randomly displaced supercells, with Born charges found by perturbation theory in our DFT code with r²SCAN.", "The strongest bonds set the cubic forces' share, which says little of a loosely held atom.", "The carriers' medians are weighted by the heat that each mode carries, and that of the free path needn't be the product of the other two. These medians follow whichever modes still carry the heat, so more scattering can raise them.", "Branches are counted from the lowest at each wavevector.", "The phonons' mesh has 350 wavevectors, and a listed mode's share of the heat is that of all its equivalent wavevectors together. The modes nearest Γ also stand for the longer waves that the mesh misses, so their shares, and those of the lowest frequencies, depend on the mesh.", "Tunnelling between branches is in the conductivity, and is left out of the shares of the heat and of the medians.", "An element's sites are numbered in the order in which the structure lists them.", "Wavevectors q are in the reciprocal axes of the conventional cell.", "The values leave out spin–orbit coupling.", "The remaining notes are on the crystal's structure and ground state.", "In a wide-gap oxide of Ti, V, Nb, Ta, Mo or W, the gap in r²SCAN is typically 0 to 15% below the measured edge of absorption, by our tests."], "caution": "Some of these results are doubtful; see the notes after them.", "structure": {"cell": {"a": 6.264, "b": 10.199, "c": 9.984, "beta": 106.72}, "sites": [["Na", "4e", 0, 0.1699, 0.25], ["Na", "8f", 0.166, 0.3413, 0.0786], ["Na", "8f", 0.1705, 0.1147, 0.5492], ["Ta", "4e", 0, 0.5922, 0.25], ["O", "4e", 0, 0.4067, 0.25], ["O", "8f", 0.1318, 0.3286, 0.6182], ["O", "8f", 0.2033, 0.1068, 0.1047]], "relaxed_in": "r²SCAN", "starting_structure": "a calculated one from the Materials Project"}, "values": {"conductivity_W_per_m_K": 1.8, "conductivity_by_axis_W_per_m_K": {"a": 2.0, "b": 1.6, "c": 1.8}, "principal_conductivities_W_per_m_K": [1.6, 1.7, 2.1], "isotopically_pure_conductivity_W_per_m_K": 1.8, "conductivity_in_100_nm_grains_W_per_m_K": 1.6, "conductivity_by_axis_within_one_100_nm_grain_W_per_m_K": {"a": 1.8, "b": 1.4, "c": 1.6}, "frequency_below_which_heat_is_carried_in_100_nm_grains_cm-1": {"50%": 62, "90%": 391}, "percent_of_heat_by_the_lowest_three_branches_in_100_nm_grains": 65, "lattice_thermal_diffusivity_mm2_per_s": 0.64, "isochoric_heat_capacity_MJ_per_m3_K": 2.82, "heat_carriers": {"median_free_path_nm": 8.4, "median_speed_km_per_s": 2.7, "median_lifetime_ps": 2.8, "percent_of_heat_capacity_that_carries_half_the_heat": 0.72}, "frequency_below_which_heat_is_carried_cm-1": {"50%": 53, "90%": 294}, "percent_of_heat_by_frequency_cm-1": {"0 to 100": 79, "100 to 200": 8, "200 to 300": 3, "300 to 400": 2, "400 to 500": 1, "500 to 600": 4, "over 600": 3}, "percent_of_heat_by_branch": {"1": 26, "2": 25, "3": 19, "4": 4, "5": 5, "6": 2, "7 to 66": 19}, "modes_that_carry_the_most_heat": [{"branch": 2, "at": "q = (0, 1/5, 0)", "equivalent_wavevectors": 2, "frequency_cm-1": 21, "speed_km_per_s": 3.2, "lifetime_ps": 37, "percent_of_heat": 4.0}, {"branch": 1, "at": "q = (0, 0, 1/5)", "equivalent_wavevectors": 2, "frequency_cm-1": 20, "speed_km_per_s": 3.0, "lifetime_ps": 35, "percent_of_heat": 3.6}, {"branch": 1, "at": "q = (1/7, 0, 0)", "equivalent_wavevectors": 2, "frequency_cm-1": 24, "speed_km_per_s": 3.1, "lifetime_ps": 22, "percent_of_heat": 2.7}, {"branch": 3, "at": "q = (0, 0, 1/5)", "equivalent_wavevectors": 2, "frequency_cm-1": 34, "speed_km_per_s": 4.7, "lifetime_ps": 8.6, "percent_of_heat": 2.2}, {"branch": 3, "at": "q = (0, 1/5, 1/5)", "equivalent_wavevectors": 4, "frequency_cm-1": 49, "speed_km_per_s": 4.8, "lifetime_ps": 4.6, "percent_of_heat": 2.1}, {"branch": 1, "at": "q = (0, 1/5, 0)", "equivalent_wavevectors": 2, "frequency_cm-1": 16, "speed_km_per_s": 2.4, "lifetime_ps": 29, "percent_of_heat": 1.8}, {"branch": 3, "at": "q = (1/7, 1/5, 0)", "equivalent_wavevectors": 4, "frequency_cm-1": 54, "speed_km_per_s": 5.0, "lifetime_ps": 3.4, "percent_of_heat": 1.8}, {"branch": 2, "at": "q = (1/7, 1/5, 0)", "equivalent_wavevectors": 4, "frequency_cm-1": 31, "speed_km_per_s": 3.0, "lifetime_ps": 9.3, "percent_of_heat": 1.7}], "heat_capacity_weighted_anharmonic_linewidth_percent_of_frequency": 7.7, "cubic_forces_at_classical_thermal_displacements_percent_of_harmonic": 27, "four_phonon_percent_of_heat_carrying_phonons_scattering": 13, "tunnelling_percent_of_conductivity": 33}, "ground_state": {"method": "r²SCAN", "program": "our DFT code", "energy_above_hull_meV_per_atom": 0, "magnetic_order": "none"}, "notes_on_the_results": {"notes": ["The direction of the lowest principal value lies along b.", "The conductivity would be 11% higher without four-phonon scattering, and unchanged in the relaxation-time approximation.", "Our own correction for the longest sound waves, which phono3py's mesh samples poorly, gives 10% of the conductivity.", "The grains' walls are taken to scatter every phonon. The conductivity in grains includes 0.59 W/(m K) of tunnelling, which was calculated again with the walls' scattering added to the modes' widths. The values by axis within one grain include tunnelling.", "Tunnelling isn't calculated again for the mean values without four-phonon scattering and with one isotope of each element, but is held at 0.59 W/(m K).", "By the fitted force constants, the lowest optical mode at Γ is 82 cm⁻¹, with 60% of its kinetic energy on Ta, 22% on O and 18% on Na; and the lowest mode of the waves that double the cell, at q = (0, 0, 1/2), is 50 cm⁻¹, with 51% of its kinetic energy on Ta, 28% on Na (12% on Na3 and 10% on Na2) and 21% on O. A mode can be low because its atoms are heavy, so these shares needn't show which atom is held most loosely.", "At 600 K its phonons are strongly damped. Heat then also shifts their frequencies, which is left out, and can change the value by a third or more.", "A separate calculation of its harmonic spectrum, by frozen waves, found no imaginary mode at its own wavevectors.", "The remaining notes are on the crystal's structure and ground state.", "An estimate puts this formula's other structure higher. It rests on a stored DFT result in ABINIT's r²SCAN, shifted by a fit to the scale of our DFT code's r²SCAN. Only the shift depends on a structure that a learned potential relaxed."]}, "run_times": {"this_property": ["Drawing of randomly displaced supercells: 3 s on 4 vCPUs (AMD EPYC).", "Our DFT code, r²SCAN single point, 64 runs: from 7 s (110 atoms, 2 k-points) to 28 s (110 atoms, 4 k-points) on 16 vCPUs, summing to 13 min.", "Our DFT code, r²SCAN single point, 10 runs: from 16 s to 26 s (both of those: 66 atoms, 4 k-points) on 4 vCPUs (AMD EPYC), summing to 3.8 min.", "Our DFT code, r²SCAN DFPT permittivity and Born charges with their ground state (22 atoms, 45 k-points, further k-points of its own for the field's response): 19 s on 16 vCPUs (AMD EPYC).", "phono3py and FourPhonon, phonon Boltzmann transport with three-phonon scattering and randomly sampled four-phonon processes, after a fit of force constants to given forces (22 atoms, 350 three-phonon q-points): 7.8 min on 16 vCPUs (AMD EPYC).", "Together these used 5.8 vCPU-hours."]}}